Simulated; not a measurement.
{"formula": "CaLa5Ag4", "space_group": "P4/mmm", "property": "Bader charges", "method": {"name": "r²SCAN, with Bader's analysis of the density", "program": "our DFT code", "known_error": "In our tests on over 100 crystals, our DFT code's and VASP's mean charges of an element differed by 0.01 e in the median, and by about 0.3 e at most, in perchlorates, where our DFT code's match a calculation with all the electrons."}, "notes": ["Sites are numbered by element in the order of the structure's list, and are given only where an element's atoms differ by 0.05 e or more.", "A Bader charge is not an oxidation state: in a salt it's usually smaller, and in an alloy it also counts how the atoms share the space.", "Our own script averages the atoms' charges, and gives any maximum of the density on a bond between two like atoms of a non-metal or metalloid to those atoms."], "caution": "Some of these results are doubtful; see the notes after them.", "values": {"mean_charges_e": null}, "structure": {"cell": {"a": 3.815, "c": 21.028}, "sites": [["Ca", "1a", 0, 0, 0], ["La", "1d", 0.5, 0.5, 0.5], ["La", "2h", 0.5, 0.5, 0.1392], ["La", "2h", 0.5, 0.5, 0.3184], ["Ag", "2g", 0, 0, 0.2273], ["Ag", "2g", 0, 0, 0.4091]], "relaxed_in": "r²SCAN", "starting_structure": "a calculated one from the Alexandria database"}, "ground_state": {"method": "r²SCAN", "program": "our DFT code", "energy_above_hull_meV_per_atom": 42, "magnetic_order": "ferromagnetic", "kind_of_order_is_decided_in_this_method": false}, "notes_on_the_results": {"notes": ["A run for this analysis departs from the ground state's: a moment differs by 0.17 μB. So one of the two isn't converged, or they are in different states. For that reason its figures, which follow, don't count as the crystal's values.", "Bader charges, in e, as each element's mean: La +0.96 and Ag −1.39.", "The density has maxima away from the nuclei, whose 0.11 electrons per formula unit belong to no atom.", "Some are so faint that a small change of the density could remove them. Ca has +0.89 e with them and about +0.78 without, so its charge is not settled.", "Where an element's atoms differ, their charges by site are: La1 +1.32, La2 +0.41, La3 +1.33, Ag1 −1.46 and Ag2 −1.33.", "The atoms' regions have mean volumes, in Å³, of: Ca 24.2, La 30.8 and Ag 31.5.", "The remaining notes are on the crystal's structure and ground state.", "The magnetic order is undecided, since a rougher run with opposed spins, which are slight within the atomic spheres, ended near or below parallel spins and wasn't followed up. DFT often gives a metal weak moments that the real one lacks, so this one's may not be real.", "In its magnetic order, a distortion shifts atoms by up to 0.05 Å, which is averaged out in the structure that is given."]}, "run_times": {"this_property": ["Our DFT code, r²SCAN single point with Bader charges, 2 runs (20 atoms, 200 k-points, spin-polarised): 7.3 to 11 min each on 16 vCPUs (AMD EPYC)."]}}